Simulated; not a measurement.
{"formula": "CsErCdTe3", "space_group": "Cmcm", "property": "point defect", "of": {"defect": "Dy on Cd's site"}, "method": {"name": "HSE06 supercell at one k-point, with the atoms held where r²SCAN+rVV10 left them after a search in PBEsol, and corrected for its size, with the 4f electrons of Dy held in the core, as many as Dy³⁺ has", "program": "VASP 6.6.1, with our DFT code for the band gap and the permittivities, and pydefect 0.10.1 for the correction", "known_error": "This sort of defect wasn't checked systematically, but donors' levels deeper than 0.1 eV were 0.3 eV from measured ones on average, and anion vacancies' 0.5 eV; any level at which the 4f shell of Dy gains or loses an electron is missing, and so is any charge that needs one."}, "notes": ["Charges from +1 to −1 were calculated, in a supercell of 48 atoms whose images lie 10.7 Å apart. There, at one mean-value k-point, away from Γ, VASP relaxed eleven defect structures with PBEsol, and then, with r²SCAN+rVV10, the best at each charge that the defect held. A relaxation stops, often at its first step in the second functional, once it is predicted to gain under 4 meV more in the first or 8 meV in the second, and that gain is counted. One that runs out of steps may have up to 50 meV left. The size correction (after Kumagai and Oba) uses a static permittivity of 7.3 to 14.3 by axis.", "The 4f electrons of Dy are held in the core, so any band edge, level or trapping that they would bring is left out.", "Only the nearest neighbours are listed, so longer bonds may be left out.", "The remaining notes are on the crystal's structure and ground state.", "Er is calculated as trivalent, with its 4f electrons held in the core, so their moment and levels are left out. Its PAW file is pslibrary's, regenerated with an added f projector that was set by agreement with VASP.", "The gap in r²SCAN+rVV10 is typically 20 to 30% too narrow, by our tests.", "With spin–orbit coupling a gap in r²SCAN+rVV10 is usually too narrow, so it needn't be nearer the real one than the gap without.", "The ground state's values with spin–orbit coupling are our DFT code's without it, plus the changes that VASP finds in r²SCAN, since our DFT code can't add it with our PAW files that hold 4f electrons in the core."], "caution": "The crystal's structure or ground state is in some doubt; see the notes after the results.", "structure": {"cell": {"a": 4.465, "b": 16.732, "c": 11.707}, "sites": [["Cs", "4c", 0, 0.2511, 0.25], ["Er", "4a", 0, 0, 0], ["Cd", "4c", 0, 0.5416, 0.25], ["Te", "4c", 0, 0.9362, 0.25], ["Te", "8f", 0, 0.3762, 0.5435]], "relaxed_in": "r²SCAN+rVV10", "starting_structure": "a measured one from the Crystallography Open Database"}, "values": {"host_band_gap_eV": 2.2, "stable_charges": [1, 0], "further_charges_may_be_stable": true, "transition_levels": [{"charges": "+1/0", "above_valence_band_eV": 1.85, "below_conduction_band_eV": 0.34}]}, "ground_state": {"method": "r²SCAN+rVV10", "program": "our DFT code", "energy_above_hull_meV_per_atom": 0, "magnetic_order_without_4f_moments": "none"}, "notes_on_the_results": {"notes": ["VASP then ran HSE06 on four of the defect's structures and on the perfect cell, with the atoms held. Those are the states that were stable in r²SCAN or might become so, and the hybrid hasn't tested any other charge. The valence-band top is the perfect cell's highest level, moved by r²SCAN's step from its k-point to the true top, and the gap of 2.2 eV is HSE06's by our DFT code. These values leave out spin–orbit coupling, which narrows the ground state's gap by 0.26 eV. The 4f electrons of Er are held in the core, so any band edge, level or trapping that they would bring is left out.", "As the Fermi level rises through the gap, the defect's charge goes from +1 to 0. (+1/0) lies 1.85 eV above the valence-band top and 0.34 eV below the conduction-band bottom. No negative state was found to be stable in the gap (but no starting structure put a second electron into the first one's distortion).", "Counting from the valence-band top, the study from r²SCAN+rVV10's energies, in the same gap, has (+1/0) at 1.69 eV. That study's energy at a charge of 0 isn't plain r²SCAN's, whose self-interaction tends to spread a carrier. The trapped electron's energy is taken from its orbital, as calculated in the same structure without that carrier. Not all of that study's levels are settled.", "At a charge of +1, it has 4 Te at 2.88 Å, where Cd had 4 Te at 2.78 to 2.85 Å, and lies 0.3 Å off the site. At a charge of 0, with one unpaired electron and 43% of the atoms' spin on one Dy, it has 4 Te at 2.92 Å, where Cd had 4 Te at 2.78 to 2.85 Å, and lies 0.3 Å off the site.", "With self-interaction taken out, the study in r²SCAN traps an electron 0.51 eV from the conduction-band bottom, at a charge of 0. Methods can differ by half an eV or more on such a carrier, even on one structure.", "The remaining notes are on the crystal's structure and ground state.", "The ground state's band edges weren't searched for again with spin–orbit coupling, so its gap with that may be too wide."]}, "run_times": {"this_property": ["Our DFT code, r²SCAN single point, 2 runs (12 atoms): 7 s (24 k-points) and 13 s (120 k-points) on 4 vCPUs (AMD EPYC).", "Our DFT code, r²SCAN single point with band energies (12 atoms, 24 k-points, bands at 48 k-points): 9 s on 16 vCPUs (AMD EPYC).", "Our DFT code, r²SCAN single point with band energies, 2 runs (12 atoms): 7 s (24 k-points, bands at 8 k-points) and 11 s (81 k-points, bands at 4 k-points) on 4 vCPUs (AMD EPYC).", "Our DFT code, HSE06 single point with band energies (12 atoms, 24 k-points, bands at 1 k-point): 2.1 min on 16 vCPUs (Intel Xeon).", "Our DFT code, r²SCAN DFPT Γ-point phonons, permittivity and Born charges with their ground state (12 atoms, 48 k-points, 256-point k-mesh for the field's response in a reduced basis): 13 min on 16 vCPUs (Intel Xeon).", "pydefect, finite-size charge corrections, 17 runs: 2 to 4 s each on 4 vCPUs (AMD EPYC), summing to 46 s.", "Its runs, timed or not, include those on the perfect crystal, and the semilocal search for the defect's structures."]}}